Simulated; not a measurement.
{"formula": "LaScPt2Zn2", "space_group": "P-3m1", "property": "relaxed structure and formation energy", "method": {"name": "r²SCAN", "program": "our DFT code", "known_error": "On alloys and other crystals with few anions or none in our tests, it missed measured formation enthalpies by 0.05 eV per atom and volumes by 1.5% on average. Its competing phases and elements may have used any of our builds. Put on one zero, their energies agreed within 0.13 meV per atom in nine of ten, but about one magnetic run in fifty ended in another state."}, "notes": ["A learned potential took the relaxation's first steps, and DFT finished it. No distortion of lower symmetry was looked for, except any that an order of spins or orbitals brings, so the crystal may be unstable against one.", "The values with spin–orbit coupling rest on a further run, with no atom moved. All the others leave it out. In our tests on six compounds, our DFT code and VASP differed by 0.01 eV per atom on average in the coupling's effect on the formation energy.", "The hull is built from a list of measured and predicted phases of these elements, in the same method. Most of those were relaxed by a learned potential and then loosely by DFT, which in a few left the potential's cell as it was.", "In our tests the cohesive energies of 22 transition metals missed by 0.4 eV per atom on average, and a compound carries its elements' errors in proportion.", "The states at the Fermi level are averaged over about 0.1 eV.", "Our list of phases has no other structure of this formula, so none was compared."], "values": {"formation_energy_eV_per_atom": -0.959, "energy_above_hull_meV_per_atom": 35, "cohesive_energy_eV_per_atom": 4.67, "band_gap_eV": 0.0, "states_at_fermi_level_per_eV_per_atom": 0.84, "unenhanced_sommerfeld_coefficient_mJ_per_K2_per_mol_of_atoms": 1.97, "density_g_per_cm3": 9.91, "volume_Å3_per_atom": 19.68, "magnetic_order": "none", "formation_energy_with_spin_orbit_eV_per_atom": -0.946, "band_gap_with_spin_orbit_eV": 0.0, "states_at_fermi_level_with_spin_orbit_per_eV_per_atom": 0.83, "dimensions_of_bonding": 3, "is_polar": false, "nearest_neighbours_Å": {"Pt–Zn": 2.55, "Sc–Zn": 2.89, "La–Pt": 3.27}, "neighbours": {"La": "6 Pt at 3.27 Å, 6 Zn at 3.32 Å and 2 Sc at 3.49 Å", "Sc": "6 Zn at 2.89 Å, 6 Pt at 2.93 Å and 2 La at 3.49 Å", "Pt": "4 Zn (3 at 2.55 and 1 at 2.80 Å), 3 Sc at 2.93 Å and 3 La at 3.27 Å", "Zn": "4 Pt (3 at 2.55 and 1 at 2.80 Å), 3 Sc at 2.89 Å and 3 La at 3.32 Å"}, "shortest_distances_of_other_pairs_Å": {"Zn–Zn": 3.73, "Pt–Pt": 3.84}, "lowest_mixture_of_other_formulas": [{"formula": "LaPtZn", "space_group": "Pnma", "share_of_atoms": 0.5, "formation_energy_eV_per_atom": -0.972, "structure_is_by_analogy": true}, {"formula": "ScPtZn", "space_group": "Cmcm", "share_of_atoms": 0.5, "formation_energy_eV_per_atom": -1.015, "structure_is_from": "the Materials Project"}], "energy_above_that_mixture_meV_per_atom": 35}, "structure": {"cell": {"a": 4.422, "c": 6.974}, "sites": [["La", "1a", 0, 0, 0], ["Sc", "1b", 0, 0, 0.5], ["Pt", "2d", "1/3", "2/3", 0.2939], ["Zn", "2d", "1/3", "2/3", 0.6948]], "relaxed_in": "r²SCAN", "before_relaxation": {"source": "a calculated one from the Alexandria database", "space_group": "P-3m1", "cell": {"a": 4.473, "c": 6.902}, "sites": [["La", "1a", 0, 0, 0], ["Sc", "1b", 0, 0, 0.5], ["Pt", "2d", "1/3", "2/3", 0.2926], ["Zn", "2d", "1/3", "2/3", 0.6988]]}}, "notes_on_the_results": {"notes": ["The formation energy is relative to double hcp La, hcp Sc (ferromagnetic in r²SCAN, unlike the real metal; the moments lower that metal by about 40 meV per Sc atom), fcc Pt and hcp Zn.", "No lower state came from starting with parallel or opposed spins."]}, "run_times": {"relaxation_and_ground_state": ["The learned potential PET-MAD, first guess at the structure, which DFT may not use (6 atoms): 15 s on 4 vCPUs (AMD EPYC).", "Our DFT code, r²SCAN single point, 13 runs: from 8 s (6 atoms, 100 k-points, spin-polarised) to 30 s (12 atoms, 192 k-points, spin-polarised, light settings) on 4 vCPUs (AMD EPYC), summing to 2.9 min.", "Our DFT code, r²SCAN single point, 3 runs (12 atoms, spin-polarised, light settings): from 6 s to 15 s (both of those: 160 k-points) on 16 vCPUs (AMD EPYC), summing to 35 s.", "Our DFT code, r²SCAN relaxation (6 atoms, 450 k-points, 5 steps): 19 s on 4 vCPUs (AMD EPYC).", "Our DFT code, r²SCAN single point with band energies (6 atoms, 450 k-points, bands at 254 k-points): 28 s on 4 vCPUs (AMD EPYC).", "Our DFT code, r²SCAN single point with density of states (6 atoms, 240 k-points, 1,920-point k-mesh for the density of states): 14 s on 4 vCPUs (AMD EPYC).", "Our DFT code, r²SCAN+SOC single point with density of states (6 atoms, 240 k-points, 1,920-point k-mesh for the density of states): 16 s on 16 vCPUs (AMD EPYC).", "Together these used 30 vCPU-minutes."]}}